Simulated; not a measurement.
{"material": "amorphous Al₆₁Si₂₃Y₁₆ oxide", "family": "amorphous high-κ oxides", "design": {"base": "Al", "second": "Si", "second_percent": 23, "third": "Y", "third_percent": 16, "fourth": null, "fourth_percent": 0, "nitrogen": 0}, "nominal_atomic_percent": {"Al": 23.33, "O": 61.76, "Si": 8.8, "Y": 6.12}, "method": "One cell of this glass, which learned potentials quenched from the melt and DFT then relaxed. One cell's values scatter about the glass's. Springs kept the hot anions from pairing. So fast a quench leaves more disorder than a real glass has, and the composition may really crystallise or unmix. VASP then calculated the cells in r²SCAN+rVV10 at one k-point, without spin. A cell counts as relaxed if no force is over 0.15 eV/Å. A learned potential proposes how the ions follow a strain or a field, and directions in which it slides are pinned. That can leave one cell's modulus a fifth too high. The moduli are Voigt's averages, an upper bound. Neighbours are counted within 1.32 times the cation's usual distance to its three nearest anions, and their means are over the cations. The mean bond length averages each kind of bond's median. The formation energy is from the elements' crystals and molecules, whose runs had their own cutoff and k-meshes, with no correction. The electrons' responses are plain r²SCAN's. The spectrum is of independent electrons on a finer mesh, with the empty bands raised by HSE06's shift. Tauc's line is fitted where α is 30,000 to 200,000 per cm, and no gap is given where it ends well below the cells' lowest transitions. The index is at 633 nm, from ε∞ in a finite field, with that spectrum's dispersion.", "check_against_measurements": {"summary": "Against measurements on dense films and bulk glasses of oxides and oxynitrides, this method's mean error, and its root-mean-square error in a change, were: density 1% low and 5% (45 cases); Young's modulus 18% low and 21% (29 cases); index 1% high and 3% (34 cases); dielectric constant κ 3% low and 37% (76 cases); Tauc gap 13% low and 23% (31 cases, and 1 with no value). Over amorphous materials of all sorts, they were 1% high and 2% for 50 bond lengths, and 1% high and 13% for 53 coordination numbers. No formation energy or thermal conductivity was compared.", "properties": {"density": {"bar": "met", "least_change_taken_as_resolved": "12%"}, "Young's modulus": {"bar": "missed, with an error in a change of 21% (23% among films), against a bar of 11% and 64% for predicting no change", "least_change_taken_as_resolved": "26%"}, "refractive index": {"bar": "missed, with an error in a change of 4.1% among films, against a bar of 3.5% and 19% for predicting no change", "least_change_taken_as_resolved": "7%"}, "dielectric constant κ": {"bar": "missed, with an error in a change of 37% (45% among films), against a bar of 15% and 90% for predicting no change", "least_change_taken_as_resolved": "57%"}, "Tauc gap": {"bar": "missed, with an error in a change of 23%, against a bar of 9% and 39% for predicting no change", "least_change_taken_as_resolved": "26%"}, "mean bond length": {"bar": "missed, with an error in a change of 2.7% among films, against a bar of 2% and 22% for predicting no change", "least_change_taken_as_resolved": "4%"}, "mean coordination number": {"bar": "missed, with an error in a change of 13% (15% among films), against a bar of 10% and 69% for predicting no change", "least_change_taken_as_resolved": "17%"}}}, "atoms_in_the_cell": {"Al": 24, "O": 63, "Si": 9, "Y": 6}, "density_g_per_cm3": 3.18, "youngs_modulus_gpa": 101.802, "mean_coordination": 4.667, "mean_bond_length_angstrom": 1.886, "formation_energy_ev_per_atom": -3.233, "static_dielectric_constant": 8.235, "refractive_index": 1.657, "tauc_gap_ev": 6.111, "bulk_modulus_gpa": 87.898, "shear_modulus_gpa": 38.946, "electronic_dielectric_constant": 2.703, "hse06_gap_between_levels_at_gamma_ev": 5.283, "failures": [], "structure_from_the_learned_potential": {"cubic_cell_side_angstrom": 10.847, "positions_angstrom": {"Al": [[9.838, 9.097, 8.487], [4.41, 9.809, 7.5], [8.249, 8.371, 0.274], [6.178, 7.159, 7.884], [6.453, 9.306, 9.58], [5.36, 4.776, 2.004], [10.152, 4.234, 6.033], [3.631, 2.333, 9.34], [2.576, 10.237, 2.182], [9.23, 1.372, 7.44], [3.689, 1.048, 5.97], [4.043, 6.553, 5.93], [1.441, 5.841, 5.415], [6.537, 1.444, 10.756], [9.477, 2.281, 4.466], [7.028, 7.922, 5.577], [5.597, 9.937, 1.638], [6.93, 5.953, 10.565], [9.368, 6.637, 7.146], [2.633, 3.37, 6.496], [6.362, 1.303, 8.185], [6.692, 1.951, 2.907], [1.254, 10.825, 7.186], [10.7, 4.732, 0.428]], "O": [[1.082, 3.97, 5.81], [5.502, 5.158, 0.311], [8.298, 8.896, 9.374], [8.095, 6.71, 0.819], [3.715, 4.081, 2.245], [10.382, 0.037, 7.894], [7.434, 9.569, 5.174], [5.42, 7.227, 5.0], [6.241, 7.306, 9.593], [9.191, 4.086, 4.52], [7.893, 2.395, 0.363], [9.432, 4.216, 1.579], [3.92, 9.986, 1.156], [9.508, 9.35, 0.868], [9.906, 2.421, 6.244], [10.131, 3.99, 9.82], [1.014, 9.853, 5.646], [1.26, 4.063, 1.357], [1.371, 9.3, 1.172], [3.779, 6.933, 3.007], [2.121, 1.452, 6.771], [6.072, 0.862, 1.583], [4.917, 0.746, 7.242], [1.33, 5.598, 3.681], [6.885, 0.23, 9.494], [5.449, 2.209, 9.513], [2.568, 7.599, 5.65], [5.691, 8.894, 3.016], [1.88, 6.485, 8.896], [10.418, 1.752, 1.149], [7.559, 6.808, 6.898], [6.438, 3.636, 2.712], [0.517, 8.739, 9.447], [9.619, 8.468, 6.845], [8.281, 7.338, 4.407], [4.711, 9.52, 9.243], [0.298, 6.457, 0.24], [5.85, 8.743, 7.123], [0.233, 2.184, 3.675], [6.416, 1.143, 4.443], [4.716, 6.305, 7.512], [9.021, 0.541, 4.846], [3.422, 3.538, 8.034], [10.64, 6.113, 5.972], [9.969, 6.836, 8.788], [8.33, 2.465, 8.515], [2.011, 1.048, 2.268], [7.554, 0.797, 6.888], [7.581, 4.859, 9.415], [9.212, 4.732, 7.44], [3.268, 3.588, 10.514], [10.663, 8.022, 2.902], [2.908, 5.957, 0.556], [6.691, 9.21, 0.511], [2.404, 9.181, 3.541], [3.713, 10.129, 5.563], [2.652, 0.981, 9.697], [8.502, 2.051, 2.859], [2.59, 9.783, 7.777], [10.675, 10.565, 2.84], [3.112, 5.115, 5.701], [3.531, 2.55, 5.092], [6.175, 6.181, 2.775]], "Si": [[10.708, 9.247, 1.854], [5.244, 7.398, 3.334], [2.421, 9.177, 5.155], [8.813, 4.016, 8.87], [2.787, 4.398, 0.932], [0.527, 7.065, 9.541], [0.405, 1.188, 2.417], [7.476, 0.302, 5.306], [9.051, 2.628, 1.408]], "Y": [[2.655, 9.811, 9.988], [3.755, 5.488, 9.326], [9.733, 9.087, 4.777], [1.828, 7.052, 2.208], [2.056, 3.518, 3.67], [8.328, 5.626, 3.098]]}}, "structure_relaxed_by_dft": {"cubic_cell_side_angstrom": 10.843, "positions_angstrom": {"Al": [[9.835, 9.111, 8.485], [4.416, 9.798, 7.49], [8.258, 8.368, 0.264], [6.172, 7.145, 7.888], [6.458, 9.309, 9.585], [5.361, 4.773, 2.002], [10.139, 4.24, 6.032], [3.629, 2.329, 9.34], [2.586, 10.229, 2.181], [9.223, 1.372, 7.436], [3.702, 1.047, 5.966], [4.046, 6.535, 5.926], [1.438, 5.849, 5.434], [6.531, 1.449, 10.755], [9.477, 2.284, 4.462], [7.008, 7.932, 5.589], [5.603, 9.926, 1.641], [6.922, 5.955, 10.566], [9.352, 6.643, 7.141], [2.629, 3.361, 6.496], [6.369, 1.318, 8.182], [6.69, 1.942, 2.905], [1.257, 10.816, 7.19], [10.684, 4.733, 0.418]], "O": [[1.074, 3.977, 5.84], [5.49, 5.166, 0.311], [8.3, 8.911, 9.371], [8.101, 6.708, 0.811], [3.709, 4.088, 2.241], [10.38, 0.043, 7.889], [7.424, 9.568, 5.167], [5.416, 7.209, 4.994], [6.255, 7.317, 9.594], [9.19, 4.088, 4.512], [7.902, 2.383, 0.351], [9.425, 4.214, 1.574], [3.929, 9.972, 1.154], [9.503, 9.354, 0.873], [9.892, 2.427, 6.242], [10.118, 3.984, 9.804], [1.014, 9.842, 5.65], [1.248, 4.085, 1.365], [1.375, 9.292, 1.177], [3.78, 6.921, 2.995], [2.127, 1.444, 6.764], [6.075, 0.853, 1.583], [4.927, 0.743, 7.238], [1.318, 5.608, 3.696], [6.87, 0.235, 9.493], [5.44, 2.213, 9.515], [2.568, 7.587, 5.652], [5.697, 8.886, 3.021], [1.879, 6.485, 8.883], [10.428, 1.758, 1.145], [7.552, 6.805, 6.9], [6.429, 3.618, 2.691], [0.515, 8.74, 9.442], [9.605, 8.473, 6.85], [8.274, 7.345, 4.423], [4.718, 9.505, 9.231], [0.292, 6.458, 0.234], [5.84, 8.719, 7.1], [0.24, 2.197, 3.674], [6.411, 1.149, 4.447], [4.716, 6.286, 7.51], [9.022, 0.542, 4.842], [3.423, 3.53, 8.031], [10.624, 6.121, 5.969], [9.96, 6.83, 8.782], [8.296, 2.468, 8.495], [2.024, 1.047, 2.269], [7.554, 0.787, 6.888], [7.564, 4.863, 9.411], [9.194, 4.737, 7.433], [3.244, 3.572, 10.514], [10.652, 8.018, 2.904], [2.904, 5.96, 0.542], [6.701, 9.2, 0.519], [2.409, 9.178, 3.543], [3.721, 10.119, 5.567], [2.653, 0.969, 9.682], [8.502, 2.043, 2.858], [2.595, 9.769, 7.771], [10.674, 10.569, 2.843], [3.109, 5.103, 5.69], [3.529, 2.545, 5.085], [6.186, 6.171, 2.776]], "Si": [[10.707, 9.249, 1.857], [5.247, 7.385, 3.33], [2.423, 9.169, 5.157], [8.792, 4.017, 8.861], [2.777, 4.401, 0.93], [0.522, 7.065, 9.53], [0.418, 1.196, 2.419], [7.474, 0.302, 5.305], [9.051, 2.623, 1.406]], "Y": [[2.659, 9.795, 9.983], [3.748, 5.469, 9.316], [9.725, 9.08, 4.778], [1.819, 7.037, 2.202], [2.068, 3.538, 3.68], [8.352, 5.652, 3.101]]}}, "run_times": ["melt and quench on the learned potential PET-MAD-S 1.6 (with VASP's single points, to correct its pressure), 6 runs (102 atoms): 3,258 to 3,677 s each on 4 vCPUs (Intel Xeon).", "r²SCAN+rVV10 relaxation in VASP, 6 runs (102 atoms): 226 to 621 s each on 16 vCPUs (AMD EPYC, Intel Xeon).", "r²SCAN response to a field in VASP, 4 runs (102 atoms): 837 to 2,421 s each on 16 vCPUs (AMD EPYC).", "r²SCAN+rVV10 force constants in VASP, 4 runs (102 atoms): 385 to 731 s each on 16 vCPUs (AMD EPYC, Intel Xeon).", "r²SCAN+rVV10 elastic constants in VASP, 6 runs (102 atoms): 620 to 1,305 s each on 16 vCPUs (AMD EPYC, Intel Xeon).", "HSE06 levels in VASP, 4 runs (102 atoms): 115 to 212 s each on 16 vCPUs (AMD EPYC, Intel Xeon).", "r²SCAN optical spectrum in VASP, 4 runs (102 atoms): 617 to 811 s each on 16 vCPUs (AMD EPYC)."]}